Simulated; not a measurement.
{"formula": "CeBiSe2F2", "space_group": "R-3m", "property": "refractive index and optical absorption", "method": {"name": "r²SCAN by independent particles, moved to HSE06's gap, without excitons, local fields, phonons or spin–orbit coupling", "program": "dft", "known_error": "In our test on PbTe, whose gap spin–orbit coupling nearly closes, this method falsely made it a solar cell of 28% efficiency."}, "notes": ["Spin–orbit coupling, which is left out, splits a partly filled f shell, and may change the gap and this spectrum markedly.", "The onsets share the error of HSE06's gap. We have no test on such magnets, and in our tests on 44 magnetic insulators of 3d metals HSE06 missed the measured gap by 0.7 eV on average.", "Coordinates of k are in the reciprocal axes of the conventional cell.", "The remaining notes are on the crystal's structure and ground state.", "r²SCAN leaves the 4f electron of trivalent Ce at the Fermi level, which can make an insulator a metal. A partly filled 4f shell has several states in r²SCAN, and a calculation can end in one that is up to 0.1 eV per atom above the lowest.", "The ground state's two gaps alone don't show whether spin–orbit coupling has inverted the bands.", "With spin–orbit coupling a gap in r²SCAN is usually too narrow, unless the bands are inverted, so it needn't be nearer the real one than the gap without.", "r²SCAN can choose the wrong magnetic order, or give one to a crystal that really has none."], "caution": "Some of these results are doubtful; see the notes after them.", "values": {"refractive_index_at_long_wavelengths": 2.55, "electronic_permittivity": 6.52, "refractive_index_at_589_nm": 2.72, "refractive_index_at_589_nm_by_polarisation": {"across c": 2.7, "along c": 2.77}, "birefringence_at_long_wavelengths": 0.076, "birefringence_at_589_nm": 0.07, "abbe_number": null, "onset_of_direct_absorption_at_1_per_μm_eV": 3.51, "onset_above_band_gap_eV": 1.55, "onset_of_direct_absorption_at_10_per_μm_eV": 3.96, "direct_absorption_at_589_nm_per_μm": 0, "efficiency_of_an_ideal_solar_cell_0.5_μm_thick_by_direct_absorption_percent": 1.2}, "structure": {"cell": {"a": 4.215, "c": 27.894}, "sites": [["Ce", "3a", 0, 0, 0], ["Bi", "3b", 0, 0, 0.5], ["Se", "6c", 0, 0, 0.1079], ["F", "6c", 0, 0, 0.3218]], "relaxed_in": "r²SCAN", "starting_structure": "a calculated one, made by putting other elements into a structure from the Materials Project or the Crystallography Open Database and relaxing it with the learned potential PET-OMat"}, "ground_state": {"method": "r²SCAN", "program": "dft", "energy_above_hull_meV_per_atom": 47, "magnetic_order": "ferromagnetic", "kind_of_order_is_decided_in_this_method": false}, "notes_on_the_results": {"notes": ["Spin–orbit coupling takes much of r²SCAN's gap, so this spectrum, which lacks it, may be far from the real one.", "Every transition is moved up by 1.62 eV, which makes the least direct gap 2.56 eV, as in HSE06. The band gap in HSE06 is 1.97 eV, and without phonons nothing is absorbed between the two.", "The transition across r²SCAN's least direct gap, at the zone-boundary point k = (0, 0, 1.5), is forbidden or nearly so: its Kane energy 2|p|²/m is under 0.01 eV. The first transition at that point whose mean Kane energy is 1 eV or more lies 1.33 eV higher.", "Direct absorption that is under 1 per μm, but can still matter in a thick piece, begins at the least direct gap of 2.56 eV.", "The polarisations' onsets lie close together: their spread, from where one reaches 1 per μm to where all do, is 0.08 eV.", "Up to 10 eV, the mean ε₂, smoothed by 0.1 eV, has peaks of 17 at 5.2 eV and 3.8 at 7.8 eV.", "The mean index rises by 0.1410 from 656 to 486 nm, for an Abbe number of 12.2, which doesn't count, since the crystal absorbs at or near those wavelengths.", "Sunlight (AM1.5G) offers 15.3 mA/cm² above the band gap of 1.97 eV, of which a film 500 nm thick on a mirror, with no reflection at its front, absorbs 0.8 by direct transitions. With only the radiative loss of a perfect absorber with that gap, a film's efficiency would be 1.2%. With so indirect a gap a real film also absorbs with a phonon's help, as silicon does, and could be far more efficient. That is as uncertain as the absorption near the edge.", "The shift exceeds the gap that it corrects, so the strength of the absorption near the edge is uncertain. Where that absorption is strong, the index is uncertain too, even at long wavelengths. In a magnet one shift for all transitions is crude, and those within an ion's own shell, which colour many such crystals, are missing. Its magnetic order, with its orbitals, has less symmetry than the given structure, and so adds to any difference between polarisations. Domains, or warmth, would average that part out. With Bi, spin–orbit coupling could lower the edge by anything from almost nothing to about 1.2 eV, and no value from this spectrum is corrected for that. If p, d or f levels of Bi form a band edge, spin–orbit coupling mixes them, which can brighten a weak or forbidden transition, though not one that parity forbids. r²SCAN misplaces the f levels of Ce, so the transitions from or to them are unreliable.", "The order of its spins splits polarisations that the given structure makes alike, so the spread of the onsets is unsure, and the birefringence may owe something to that order.", "The remaining notes are on the crystal's structure and ground state.", "The magnetic order is undecided, since the lowest states are too close to rank with confidence.", "A distortion to a lower symmetry strains the crystal by up to 0.4%, which is averaged out in the structure that is given.", "Beside the open 4f shell of trivalent Ce, the gap in r²SCAN usually opens at the 4f levels, and one of this size was typically a third of HSE06's in our tests."]}, "run_times": {"this_property": ["HSE06 single point with band energies, with its SCF unconverged, 2 runs (6 atoms, 50 k-points, bands at 5 k-points, spin-polarised): 39 to 67 s each on 16 vCPUs (Intel Xeon).", "PBEsol+U single point, 3 runs (6 atoms, 24 k-points, spin-polarised): 14 to 83 s each on 4 vCPUs (Intel Xeon), summing to 2.0 min.", "PBEsol+U search for the lowest filling of the orbitals (6 atoms, 24 k-points, spin-polarised, light settings): 55 s on 4 vCPUs (Intel Xeon).", "HSE06 single point with band energies (6 atoms, 50 k-points, bands at 5 k-points, spin-polarised): 1.8 min on 16 vCPUs (Intel Xeon).", "r²SCAN single point with independent-particle optics, 2 runs (6 atoms, 300 k-points, spin-polarised): 10 min (1 k-point for the optics, 22 empty bands) and 28 min (39 empty bands, k·p interpolation between the k-points) on 4 vCPUs (Intel Xeon).", "Together these used 3.7 vCPU-hours."]}}